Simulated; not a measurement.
{"formula": "Mg5Au3Sn", "space_group": "P6_3/mcm", "property": "orbital make-up of the electronic states", "method": {"name": "r²SCAN, with Löwdin's projections of the states", "program": "our DFT code", "known_error": "In our tests on 61 crystals, our DFT code and VASP agreed within 0.05 eV on a centre and 1 point on a share nine times in ten, but another choice of orbitals often changes a share by 10 to 60% of itself, and typically moves a centre by 0.1 eV, or by 0.3 for an early metal's d and 0.7 for a metal's p."}, "notes": ["Our DFT code projects the states on free atoms' orbitals, made orthogonal by Löwdin's method, and our own script averages over energy, so counts and shares are approximate.", "A shell's centre is the mean energy of the middle 80% of its filled states, over all its element's atoms, and its marks are the means around their 10% and 90% points. Its count includes its share of the bonds, so a formally empty shell has one too.", "Energies are from the Fermi level, and states are counted down to −12 eV, or −17 for Sn 5s and Sn 5p. A shell may have gaps between its marks, so its centre is a mean and needn't be a level. Weight in a distant band can pull a mark far out, and the centre too.", "Densities of states are of both spins, and are converged to about 5%, except beside narrow peaks and in dips. Those at the Fermi level are averaged over about 0.1 eV, so beside a steep edge they take in its tail.", "These states are calculated without spin–orbit coupling, which would split Au 5d and Sn 5p."], "caution": "Some of these results are doubtful; see the notes after them.", "structure": {"cell": {"a": 8.19, "c": 6.005}, "sites": [["Mg", "4d", "1/3", "2/3", 0], ["Mg", "6g", 0.325, 0, 0.25], ["Au", "6g", 0.6467, 0, 0.25], ["Sn", "2b", 0, 0, 0]], "relaxed_in": "r²SCAN", "starting_structure": "a calculated one from the Alexandria database"}, "values": {"filled_shells": {"Au 5d": {"electrons_per_atom": 9.8, "centre_eV": -5.08, "lower_mark_eV": -5.7, "upper_mark_eV": -4.3}, "Sn 5s": {"electrons_per_atom": 1.7, "centre_eV": -7.33, "lower_mark_eV": -10.4, "upper_mark_eV": -2.0}, "Sn 5p": {"electrons_per_atom": 3.4, "centre_eV": -3.58, "lower_mark_eV": -7.5, "upper_mark_eV": -0.7}}, "states_at_the_fermi_level_per_eV_per_atom": 0.27, "mean_states_per_eV_per_atom_in_ranges_from_the_fermi_level": {"−1.5 to 0 eV": 0.31, "−0.3 to 0 eV": 0.29, "0 to 0.3 eV": 0.32, "0 to 1.5 eV": 0.3}, "shares_at_the_fermi_level_percent": {"Sn 5p": 13, "Au 5d": 5, "Sn 5s": 3, "the rest": 80}, "states_at_the_fermi_level_per_eV_per_atom_of_its_element": {"Au 5d": 0.037, "Sn 5s": 0.075, "Sn 5p": 0.31}}, "ground_state": {"method": "r²SCAN", "program": "our DFT code", "energy_above_hull_meV_per_atom": 93, "magnetic_order": "none"}, "notes_on_the_results": {"notes": ["Within 1.5 eV of the Fermi level the density of states, per eV and atom and averaged over about 0.1 eV, is highest (0.35) at −1.00 eV. Within 1.5 eV of the Fermi level it is lowest (0.24) at +0.60 eV.", "The rest of the states lies in shells that aren't named, such as most elements' outer s, or in no orbital, as between the atoms. At the Fermi level it is so large that the named shells are a poor description. Most metals' empty p shells aren't projected on, so their neighbours' counts and shares take in part of that weight."]}, "run_times": {"this_property": ["Our DFT code, r²SCAN single point with density of states (18 atoms, 150 k-points, 1,100-point k-mesh for the density of states): 61 s on 16 vCPUs (Intel Xeon)."]}}